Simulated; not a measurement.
{"formula": "Li2ZnSiO4", "space_group": "Pmn2_1", "property": "spontaneous polarisation and its reversal", "method": {"name": "r²SCAN, by the Berry phase along a path from a relaxed non-polar structure, at 0 K", "program": "The DFT code, with our own scripts for that structure, the path, the branch and the barrier", "known_error": "No measurement tests this route's polarisation, but those of 22 ferroelectric phases were typically 28% from the measured ones in our tests."}, "notes": ["The polarisation by this route is the change from the reference, a non-polar structure halfway to the reversed crystal, on the one branch that the Berry phase follows over 11 points of a path from there to the crystal, which are interpolated and not relaxed. It is the charge that this route carries, and one that moves other atoms, or turns whole molecules, can give another size or the opposite sign.", "The reference was relaxed with its symmetry held, and is given with its own axes, origin and order of sites.", "The reference is the top of the path. Another route could be easier.", "Of five far references that were found, DFT was given only the two that a learned potential, PET-OMat, chose after relaxing each itself. No value here is the potential's.", "References were sought only in the crystal's primitive cell. An antipolar order that needs a larger cell wasn't tried, and could lie far lower, even below the crystal.", "The remaining notes are on the crystal's structure and ground state.", "The gap in r²SCAN is typically 20 to 30% too narrow, by our tests."], "caution": "Some of these results are doubtful; see the notes after them.", "structure": {"cell": {"a": 6.073, "b": 5.366, "c": 4.938}, "sites": [["Li", "4b", 0.2485, 0.1672, 0], ["Zn", "2a", 0, 0.3391, 0.4978], ["Si", "2a", 0, 0.6723, 0.9934], ["O", "2a", 0, 0.3826, 0.0996], ["O", "2a", 0, 0.6738, 0.6625], ["O", "4b", 0.22, 0.8187, 0.1031]], "relaxed_in": "r²SCAN", "starting_structure": "a calculated one from the Materials Cloud three-dimensional crystals database, as copied in the data set Massive Atomic Diversity"}, "values": {"spontaneous_polarisation_μC_per_cm2": null, "switching_barrier_upper_bound_meV_per_atom": 161, "polar_well_depth_upper_bound_meV_per_atom": 161, "ideal_switching_field_upper_bound_MV_per_cm": null, "polarisation_by_this_route_μC_per_cm2": 3.4, "its_components_along_the_axes_μC_per_cm2": {"c": 3.4}, "quanta_between_branches_μC_per_cm2": {"c": 49.2}, "shifts_along_the_polarisation_Å": {"Li": 0.04, "Zn": 0.03, "Si": 0.01, "O1": -0.67, "O2": -0.43, "O3": 0.55}, "reference_band_gap_eV": 3.75, "reference_energy_above_the_crystal_meV_per_atom": 161, "reference_structure": {"space_group": "Pmmn", "origin_choice": 2, "cell": {"a": 5.411, "b": 6.047, "c": 4.99}, "sites": [["Li", "4e", 0.25, 0.0156, 0.2071], ["Zn", "2a", 0.25, 0.25, 0.748], ["Si", "2b", 0.25, 0.75, 0.7627], ["O", "4e", 0.25, 0.5304, 0.5768], ["O", "4f", 0.507, 0.25, 0.0408]]}}, "ground_state": {"method": "r²SCAN", "program": "dft", "energy_above_hull_meV_per_atom": 0, "magnetic_order": "none"}, "notes_on_the_results": {"notes": ["The polarisation is given as this route's and not as the crystal's, since another route gives a much larger one, and a strong field might favour that. On this route the covalently bonded groups keep their own atoms, while on that one they exchange atoms.", "The shifts of the crystal's sites run from the reference to the crystal, and are measured from the mean of the O atoms. The largest shift in any direction is 1.08 Å, of O.", "No switching field is given, since on these unrelaxed paths it comes out higher for this route than for the one on which the groups exchange atoms.", "The path has a gap at every point that was calculated.", "Another reference, in space group Pmmn, lies 166 meV per atom above the crystal. Its unrelaxed path's barrier is 166 meV per atom. By that route the polarisation would be 94.9 μC/cm² along −c, since other atoms end in other places, and so more or less charge is carried across the crystal.", "Another reference, in space group P2_1/m, lies 181 meV per atom above the crystal. Its unrelaxed path's barrier is 190 meV per atom. It gives the same polarisation.", "Another reference, in space group I4/mmm, lies 356 meV per atom above the crystal. Its unrelaxed path's barrier is 356 meV per atom. By that route the polarisation would be 94.9 μC/cm² along −c, since other atoms end in other places, and so more or less charge is carried across the crystal.", "The search went on to far references, which take a large shear, or a shift of over 1.2 Å for some atom or 0.56 Å as a root mean square. Their paths' values are printed only for comparison, since a real crystal may well not switch by so long a route.", "A far one, in space group Pmna, lies 469 meV per atom above the crystal. Its unrelaxed path's barrier is 469 meV per atom, and it carries 52.6 μC/cm².", "References in which each separate covalent group keeps its own atoms were tried too."]}, "run_times": {"this_property": ["r²SCAN relaxation, 10 runs (16 atoms): from 9 s (64 k-points, 2 steps) to 32 s (75 k-points, 12 steps) on 4 vCPUs, summing to 2.8 min.", "r²SCAN relaxation, 2 runs (16 atoms): 9 s (64 k-points, 2 steps) and 15 s (60 k-points, 19 steps) on 16 vCPUs (AMD EPYC).", "r²SCAN single point, 6 runs: from 7 s (8 atoms, 600 k-points) to 18 s (16 atoms, 250 k-points) on 4 vCPUs, summing to 83 s.", "r²SCAN single point (16 atoms, 294 k-points): 18 s on 16 vCPUs (AMD EPYC).", "r²SCAN single point with band energies, 8 runs: from 5 s (8 atoms, 128 k-points, bands at 7 k-points) to 60 s (16 atoms, 54 k-points, bands at 127 k-points) on 4 vCPUs, summing to 2.6 min.", "r²SCAN single point with band energies, 2 runs (16 atoms): 6 s (60 k-points, bands at 102 k-points) and 7 s (72 k-points, bands at 95 k-points) on 16 vCPUs (AMD EPYC).", "r²SCAN single point with Berry-phase polarisation, 46 runs (16 atoms): from 20 s to 2.0 min (both of those: 5×5×5 k-mesh) on 4 vCPUs, summing to 32 min.", "The learned potential PET-OMat, screening of polarisation-switching paths (16 atoms, 5 paths): 31 s on 4 vCPUs (Intel Xeon).", "Together these used 2.9 vCPU-hours."]}}